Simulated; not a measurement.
{"formula": "Eu2Zn2As3", "space_group": "C2/m", "property": "plasma frequency and Fermi velocity", "method": {"name": "r²SCAN", "program": "The DFT code and BoltzTraP2 26.3.1", "known_error": "In our tests on 28 metals, its plasma frequencies missed the measured ones by 13% in the median and were mostly too high, most of all in the magnets Fe and FeSn, at 1.7 and 2.6 times the measured."}, "notes": ["BoltzTraP2 interpolated the bands from 11845 irreducible k-points. The sums over the Fermi surface are at 300 K, without spin–orbit coupling. The plasma frequency is Drude's, unscreened. All electrons are taken to have one mean free path λ, which isn't calculated. Correlations that make electrons heavier are left out.", "r²SCAN puts europium's filled 4f states too high, so the real crystal may be a semiconductor, with no Fermi surface.", "These are the figures of the magnetic order that is given, and can change much with that order.", "The remaining notes are on the crystal's structure and ground state.", "r²SCAN can make the volume of a compound of divalent Eu 5% too small.", "r²SCAN can choose the wrong magnetic order in a metal."], "caution": "Some of these results are doubtful; see the notes after them.", "structure": {"cell": {"a": 15.82, "b": 4.223, "c": 11.816, "beta": 126.1}, "sites": [["Eu", "4i", 0.1037, 0, 0.4488], ["Eu", "4i", 0.233, 0, 0.836], ["Zn", "4i", 0.0901, 0, 0.1547], ["Zn", "4i", 0.4571, 0, 0.1845], ["As", "4i", 0.1122, 0, 0.961], ["As", "4i", 0.3458, 0, 0.6979], ["As", "4i", 0.4198, 0, 0.3704]], "relaxed_in": "r²SCAN", "starting_structure": "a measured one from the Crystallography Open Database"}, "values": {"plasma_frequency_eV": 0.94, "rms_fermi_velocity_1e5_m_per_s": 2.41, "resistivity_times_mean_free_path_1e-16_ohm_m2": 144, "lowest_plasma_frequency_eV": 0.62, "highest_plasma_frequency_eV": 1.24, "resistivity_times_mean_free_path_along_best_axis_1e-16_ohm_m2": 84.7, "resistivity_times_mean_free_path_along_worst_axis_1e-16_ohm_m2": 293, "spin_polarisation_of_current_percent": 24}, "ground_state": {"method": "r²SCAN", "program": "dft", "energy_above_hull_meV_per_atom": 4, "magnetic_order": "ferromagnetic", "kind_of_order_is_decided_in_this_method": false}, "notes_on_the_results": {"notes": ["The plasma frequency is 1.24 eV along b, 0.85 at 7° from the normal to the ab plane and 0.62 at 7° from a, with a root mean square of 0.94.", "The resistivity times λ is 84.7 × 10⁻¹⁶ Ω m² along b, 179 normal to the ab plane and 293 along a, with a harmonic mean of 144.", "The mean plasma frequency is 0.74 eV for the majority spin and 0.58 eV for the minority spin, which add in squares. In these sums the two spins have 0.10 and 0.04 states per eV and atom, with root-mean-square velocities of 2.23 and 2.85 × 10⁵ m/s. With one relaxation time, the current's spin polarisation is 24%, in favour of the majority spin.", "In this method it has few carriers, whose number rests on a slight overlap of the bands, so these figures are only rough.", "The remaining notes are on the crystal's structure and ground state.", "The magnetic order is undecided, since the lowest states are too close to rank with confidence.", "r²SCAN puts europium's filled 4f states too high, which often closes a gap, and then makes its magnetic order unreliable. In that functional the crystal's electrons nearly fill whole bands, so the real one may well be a semiconductor."]}, "run_times": {"this_property": ["r²SCAN single point with band energies, 48 runs (14 atoms, 320 k-points, spin-polarised): from 77 s (bands at 198 k-points) to 2.4 min (bands at 455 k-points) on 16 vCPUs (AMD EPYC), summing to 81 min.", "BoltzTraP2, band interpolation and Boltzmann transport, 4 runs (14 atoms, 30 bands): from 8 s (69 irreducible k-points) to 16 s (1,440 irreducible k-points) on 4 vCPUs (AMD EPYC), summing to 44 s.", "BoltzTraP2, band interpolation and Boltzmann transport, 2 runs (14 atoms, 30 bands): 58 s (4,147 irreducible k-points) and 8.0 min (11,845 irreducible k-points) on 32 vCPUs.", "Together these used 26 vCPU-hours."]}}